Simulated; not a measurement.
{"property": "core-level binding energies and their shifts (XPS)", "molecule": "Sn(hmds)2", "molecule_name": "bis(bis(trimethylsilyl)amido)tin", "structure_from": "One conformer of a single free molecule, which r²SCAN+rVV10 in our DFT code relaxed from the learned potential OrbMol's. Some such vapours are largely dimers, and some of these compounds may never have been made.", "series": ["Core levels of compounds of Sn, as free molecules, changing the ligands"], "definition": "A binding energy is the energy that takes one electron out of that atom's core shell, with the other electrons relaxed and the nuclei held, as in the main line of an X-ray photoelectron spectrum (XPS). It counts from the vacuum level. A shift is this line less the other, so that a positive one is a higher binding energy. Its initial-state part is the change in the depth of the shell's Kohn–Sham level without a hole, and its final-state part is the rest, which is negative where the hole is better screened. Satellites, multiplets and vibrations are left out.", "method": "Plane-wave PAW DFT in VASP 6.6.1, in r²SCAN, HSE06, RPBE and PBEsol, all on that one structure, with a cutoff of 450 eV, real-space projectors, Gaussian smearing of 0.05 eV and a cube 21 Å wide, with the Coulomb kernel cut off. The PAW files are Sn_d, C, Si_GW, N_GW and H. Each energy is the difference of two self-consistent total energies, with and without the hole (ΔSCF). The hole is spherical and has no spin, and the rest of the core is frozen. The runs have no spin. The electron leaves the molecule. With a hole the bands' fillings are held, with few or no empty bands, so VASP's warnings of too few bands and of their order are expected. The energy is minimised until a step gains under 3 meV, or for at most 40 steps (twice, if those still gain over 30), in PBEsol from the ground state's orbitals, and then in each other functional from the last one's. That aims at the state which grows out of the ground state, though where the hole pulls an empty level down, electrons can drift into it. Charges are Bader's, from critic2, and count the hole's own. They're only a rough guide to a shift, since a hole makes its atom's basin swell, and the border between two atoms of one element moves easily.", "scale": "The calculation gives only differences, so each functional is made to match one measured line of each element, which no shift depends on: Sn 3d5/2 at 484.9 eV from the Fermi level in white tin (as given by the X-Ray Data Booklet), with HSE06 made to match r²SCAN on SnMe4 gas instead; C 1s at 290.84 eV in CH4 gas (as given by Wang and Chong, 2025); Si 2p3/2 at 107.1 eV in SiH4 gas (our estimate from the 107.3 eV that Ozaki et al., 2016 give for Si 2p, which we take for the doublet's centre); N 1s at 405.52 eV in NH3 gas (as given by Jana and Herbert, 2023). ", "known_errors": "Our lab check was on free molecules. r²SCAN missed 90 measured shifts between two gases or two atoms of one by 0.14 eV on average, or 7% of their mean size (HSE06 by 0.16 eV, RPBE by 0.21 eV and PBEsol by 0.17 eV), and by 0.8 at most, and had the right sign in 86 of the 86 of 0.2 eV or more. That met our own marks. The scale of Sn is set in a metallic crystal, and carries over to other materials less well. On such scales r²SCAN's binding energies of gases were off from measurements by -0.1 to +0.1 eV for Sn, -1.2 to -0.3 eV for Ti, -1.1 to -0.3 eV for Cr, +0.3 to +0.4 eV for Fe and +0.2 to +0.9 eV for Co (at most 0.3%), and no other element was tested. A distance between such a line and another element's has that error too, and shifts between like compounds should be surer. On the molecules by which we chose the PAW files, r²SCAN's shifts differed on average from those of all-electron PySCF, whose whole core relaxes, by 0.03 eV for Sn (1%; 5 molecules; 0.17 eV in the final-state part alone), 0.05 eV for C (1%; 10 molecules; 0.03 eV in the final-state part alone), 0.18 eV for Si (7%; 6 molecules; 0.11 eV in the final-state part alone) and 0.04 eV for N (1%; 8 molecules; 0.02 eV in the final-state part alone). A line also depends on its structure: bonds 0.02 Å shorter moved one molecule's Hf 4f by 0.22 eV.", "lines": [{"line": "Sn 3d5/2", "atom": "Sn1", "which_is": "Sn bonded to 2 N", "atoms_like_it_with_itself": 1, "bond_lengths_ang": {"N": [2.09, 2.09]}, "binding_energy_eV": {"r²SCAN": 491.79, "HSE06": 491.94, "RPBE": 491.55, "PBEsol": 491.59}, "shifts": [{"from": "free SnMe4's Sn bonded to 4 C", "eV": {"r²SCAN": 0.51, "HSE06": 0.66, "RPBE": 0.43, "PBEsol": 0.41}, "initial-state_part_in_r²SCAN_eV": 0.87, "final-state_part_in_r²SCAN_eV": -0.36}], "in_r²SCAN": {"bader_charge_without_and_with_the_hole_e": [1.16, 1.5]}}, {"line": "C 1s", "atom": "C2", "which_is": "C bonded to 3 H and Si", "atoms_like_it_with_itself": 12, "bond_lengths_ang": {"H": [1.09, 1.09, 1.09], "Si": [1.88]}, "binding_energy_eV": {"r²SCAN": 289.36, "HSE06": 289.37, "RPBE": 289.3, "PBEsol": 289.4}, "shifts": [{"from": "free CH4's C bonded to 4 H", "eV": {"r²SCAN": -1.48, "HSE06": -1.47, "RPBE": -1.54, "PBEsol": -1.44}, "initial-state_part_in_r²SCAN_eV": -0.29, "final-state_part_in_r²SCAN_eV": -1.19}], "in_r²SCAN": {"bader_charge_without_and_with_the_hole_e": [-0.67, -1.36], "range_of_the_like_atoms'_initial-state_shifts_from_this_one_eV": [-0.07, 0.19]}}, {"line": "Si 2p3/2", "atom": "Si3", "which_is": "Si bonded to N and 3 C", "atoms_like_it_with_itself": 4, "bond_lengths_ang": {"N": [1.74], "C": [1.87, 1.88, 1.88]}, "binding_energy_eV": {"r²SCAN": 105.59, "HSE06": 105.6, "RPBE": 105.48, "PBEsol": 105.57}, "shifts": [{"from": "free SiH4's Si bonded to 4 H", "eV": {"r²SCAN": -1.51, "HSE06": -1.5, "RPBE": -1.62, "PBEsol": -1.53}, "initial-state_part_in_r²SCAN_eV": -0.52, "final-state_part_in_r²SCAN_eV": -0.99}], "in_r²SCAN": {"bader_charge_without_and_with_the_hole_e": [2.86, 2.19], "range_of_the_like_atoms'_initial-state_shifts_from_this_one_eV": [0.0, 0.06]}}, {"line": "N 1s", "atom": "N4", "which_is": "N bonded to 2 Si and Sn", "atoms_like_it_with_itself": 2, "bond_lengths_ang": {"Si": [1.74, 1.74], "Sn": [2.09]}, "binding_energy_eV": {"r²SCAN": 401.91, "HSE06": 401.94, "RPBE": 401.81, "PBEsol": 402.09}, "shifts": [{"from": "free NH3's N bonded to 3 H", "eV": {"r²SCAN": -3.61, "HSE06": -3.58, "RPBE": -3.71, "PBEsol": -3.43}, "initial-state_part_in_r²SCAN_eV": -0.72, "final-state_part_in_r²SCAN_eV": -2.89}], "in_r²SCAN": {"bader_charge_without_and_with_the_hole_e": [-2.09, -1.62]}}], "agreement_of_the_functionals": {"shifts_whose_sign_they_agree_on": 4, "shifts_whose_sign_they_disagree_on": 0, "their_mean_span": "0.19 eV, or 10% of the shifts' mean size"}, "structure": {"about": "In Å. The atoms with lines are numbered.", "atoms": ["Sn1 0.00 0.00 0.00", "C2 4.46 0.27 1.48", "Si3 3.38 -0.03 -0.02", "N4 0.11 0.41 -2.05", "C 0.23 -3.04 1.41", "Si 1.84 -2.10 1.59", "C 1.93 -1.48 3.36", "C 3.22 -3.33 1.29", "N 1.89 -0.80 0.43", "C 3.06 1.66 -0.76", "C 4.39 -1.07 -1.22", "H -0.65 -2.45 1.69", "H 0.08 -3.41 0.40", "H 0.24 -3.91 2.08", "H 1.83 -2.31 4.06", "H 2.87 -0.98 3.57", "H 1.12 -0.78 3.56", "H 3.19 -3.73 0.28", "H 4.21 -2.90 1.45", "H 3.11 -4.17 1.98", "H 2.44 1.63 -1.66", "H 4.01 2.13 -1.02", "H 2.57 2.31 -0.04", "H 3.96 0.92 2.21", "H 4.76 -0.64 2.00", "H 5.38 0.78 1.17", "H 3.80 -1.44 -2.05", "H 4.82 -1.94 -0.71", "H 5.21 -0.48 -1.63", "C -2.53 1.60 -2.88", "Si -0.71 1.88 -2.50", "C 0.11 2.70 -3.97", "C -0.63 3.11 -1.08", "Si 0.64 -0.74 -3.24", "C 0.90 -2.42 -2.45", "C 2.20 -0.19 -4.12", "C -0.67 -0.99 -4.56", "H -3.03 1.15 -2.03", "H -2.67 0.95 -3.74", "H -3.03 2.55 -3.10", "H 0.05 2.10 -4.88", "H 1.16 2.90 -3.78", "H -0.38 3.66 -4.18", "H -1.07 4.06 -1.41", "H -1.20 2.80 -0.20", "H 0.40 3.32 -0.78", "H 1.65 -2.42 -1.67", "H 1.21 -3.13 -3.22", "H -0.03 -2.80 -2.03", "H 2.61 -1.02 -4.71", "H 2.00 0.63 -4.80", "H 2.98 0.13 -3.43", "H -1.61 -1.36 -4.13", "H -0.90 -0.08 -5.12", "H -0.33 -1.74 -5.28"]}, "run_times": ["the ground state of a molecule in VASP, in PBEsol and then RPBE and then r²SCAN and then HSE06 (55 atoms): 875 s on 16 vCPUs (AMD EPYC).", "a core hole of a molecule in VASP, in PBEsol and then RPBE and then r²SCAN and then HSE06, 4 runs (55 atoms): 824 to 863 s each on 16 vCPUs (AMD EPYC)."]}